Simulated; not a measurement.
{"formula": "Pd2GeO6", "space_group": "C2/m", "property": "band gap under pressure", "method": {"name": "r²SCAN+rVV10, from cells of slightly less and more volume with the shape and atoms relaxed, at 0 K", "program": "dft", "known_error": "In our tests of r²SCAN on nine mostly stiff crystals without moments, the gap's dE/d ln V was on average 1.0 eV from the measured one and its dE/dP 7 meV per GPa, though a soft crystal's error per GPa can be many times that."}, "notes": ["Its molecules, chains or layers are only weakly bound to one another, so the modulus, and any slope per GPa, is rough.", "The remaining notes are on the crystal's structure and ground state.", "In our tests on compounds of Rh, Ir, Pd, Pt or Au with oxygen or a halogen, the gap in r²SCAN+rVV10 was typically 30 to 50% narrower than HSE06's, which may itself be too wide."], "caution": "Some of these results are doubtful; see the notes after them.", "values": {"gap_slope_with_pressure_meV_per_GPa": -13.5, "gap_slope_with_log_volume_eV": 0.69, "least_direct_gap_slope_with_log_volume_eV": 0.61, "hydrostatic_bulk_modulus_GPa": 50.9}, "structure": {"cell": {"a": 12.231, "b": 2.971, "c": 5.565, "beta": 96.67}, "sites": [["Pd", "4i", 0.3362, 0, 0.6696], ["Ge", "2a", 0, 0, 0], ["O", "4i", 0.1545, 0, 0.0885], ["O", "4i", 0.1725, 0, 0.5713], ["O", "4i", 0.4984, 0, 0.7743]], "relaxed_in": "r²SCAN+rVV10", "starting_structure": "a calculated one from the Alexandria database"}, "ground_state": {"method": "r²SCAN+rVV10", "program": "dft", "energy_above_hull_meV_per_atom": 76, "band_gap_eV": 1.52, "magnetic_order": "none"}, "notes_on_the_results": {"notes": ["With 2% less and more volume (steps of 0.02 in ln V), and the shape and atoms relaxed, the pressure changes by +1.16 and −0.88 GPa, which is a bulk modulus of 50.9 GPa. Each 1% of volume changes a by 0.46%, b by 0.06% and c by 0.58%, and the angles too.", "The r²SCAN+rVV10 gap changes by −13 meV when squeezed and by +14 meV when stretched, so dE/d ln V is 0.69 eV and dE/dP is −13.5 meV per GPa.", "The least direct gap changes by −13 meV when squeezed and by +11 meV when stretched, so its dE/d ln V is 0.61 eV and its dE/dP is −12.0 meV per GPa.", "A slope of under 1 eV in the volume is within the method's error, so even its sign is unsure."]}, "run_times": {"this_property": ["r²SCAN+rVV10 relaxation in a fixed cell, 7 runs (9 atoms, 450 k-points): from 7 s (2 steps) to 14 s (5 steps) on 16 vCPUs (AMD EPYC), summing to 82 s.", "r²SCAN+rVV10 single point with band energies, 3 runs (9 atoms, 96 k-points, bands at 88 k-points): 8 to 11 s each on 4 vCPUs (AMD EPYC), summing to 29 s.", "Together these used 24 vCPU-minutes."]}}